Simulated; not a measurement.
{"formula": "TiNbZn", "space_group": "Fmm2", "property": "relaxed structure and formation energy", "method": {"name": "r²SCAN", "program": "dft", "known_error": "On alloys and other crystals with few anions or none in our tests, it missed measured formation enthalpies by 0.05 eV per atom and volumes by 1.5% on average. Its competing phases and elements may have used any of our builds. Put on one zero, their energies agreed within 0.13 meV per atom in nine of ten, but about one magnetic run in fifty ended in another state."}, "notes": ["A learned potential took the relaxation's first steps, and DFT finished it. No distortion of lower symmetry was looked for, except any that an order of spins or orbitals brings, so the crystal may be unstable against one.", "The hull is built from a list of measured and predicted phases of these elements, in the same method. Most of those were relaxed by a learned potential and then loosely by DFT, which in a few left the potential's cell as it was.", "In our tests the cohesive energies of 22 transition metals missed by 0.4 eV per atom on average, and a compound carries its elements' errors in proportion.", "The states at the Fermi level are averaged over about 0.1 eV.", "The formation energy is relative to ω-Ti (lower in r²SCAN than its usual form), bcc Nb and hcp Zn.", "Our list of phases has no other structure of this formula, so none was compared.", "r²SCAN can give a metal moments that are too large, or that the real one lacks, and can choose the wrong order."], "caution": "Some of these results are doubtful; see the notes after them.", "structure": {"cell": {"a": 3.713, "b": 4.064, "c": 13.06}, "sites": [["Ti", "4a", 0, 0, 0], ["Nb", "4a", 0, 0, 0.3253], ["Zn", "4a", 0, 0, 0.6599]], "relaxed_in": "r²SCAN", "before_relaxation": {"source": "a calculated one from the Alexandria database", "space_group": "Fmm2", "cell": {"a": 3.637, "b": 4.21, "c": 13.11}, "sites": [["Ti", "4a", 0, 0, 0], ["Nb", "4a", 0, 0, 0.3303], ["Zn", "4a", 0, 0, 0.6624]]}}, "values": {"formation_energy_eV_per_atom": -0.113, "energy_above_hull_meV_per_atom": 62, "cohesive_energy_eV_per_atom": 4.31, "band_gap_eV": 0.0, "states_at_fermi_level_per_eV_per_atom": 0.57, "unenhanced_sommerfeld_coefficient_mJ_per_K2_per_mol_of_atoms": 1.34, "density_g_per_cm3": 6.95, "volume_Å3_per_atom": 16.42, "magnetic_order": "antiferromagnetic", "kind_of_order_is_decided_in_this_method": false, "net_moment_μB_per_formula_unit": 0.0, "dimensions_of_bonding": 3, "is_polar": true, "nearest_neighbours_Å": {"Nb–Nb": 2.75, "Ti–Ti": 2.75, "Zn–Zn": 2.75}, "neighbours": {"Ti": "4 Ti at 2.75 Å, 4 Zn (2 at 2.79 and 2 at 2.91 Å) and 4 Nb (2 at 2.94 and 2 at 3.06 Å) [cuboctahedron]", "Nb": "4 Nb at 2.75 Å, 4 Zn (2 at 2.85 and 2 at 2.97 Å) and 4 Ti (2 at 2.94 and 2 at 3.06 Å) [cuboctahedron]", "Zn": "4 Zn at 2.75 Å, 4 Ti (2 at 2.79 and 2 at 2.91 Å) and 4 Nb (2 at 2.85 and 2 at 2.97 Å) [cuboctahedron]"}, "lowest_mixture_of_other_formulas": [{"formula": "TiZn", "space_group": "P4/mmm", "share_of_atoms": 0.667, "formation_energy_eV_per_atom": -0.263, "structure_is_by_analogy": true}, {"formula": "Nb", "share_of_atoms": 0.333}], "energy_above_that_mixture_meV_per_atom": 62}, "notes_on_the_results": {"notes": ["The magnetic order is undecided, since the lowest states are too close to rank with confidence."]}, "run_times": {"relaxation_and_ground_state": ["The learned potential PET-MAD, first guess at the structure, which DFT may not use (3 atoms): 10 s on 4 vCPUs (AMD EPYC).", "r²SCAN single point, 9 runs: from 7 s (3 atoms, 189 k-points, spin-polarised) to 29 s (6 atoms, 512 k-points, spin-polarised, light settings) on 4 vCPUs (AMD EPYC), summing to 2.5 min.", "r²SCAN single point, 7 runs (spin-polarised): from 14 s (12 atoms, 300 k-points, light settings) to 48 s (12 atoms, 400 k-points, light settings) on 16 vCPUs (AMD EPYC), summing to 2.4 min.", "r²SCAN relaxation (3 atoms, 800 k-points, spin-polarised, 8 steps): 42 s on 4 vCPUs (AMD EPYC).", "r²SCAN relaxation, 5 runs (spin-polarised): from 44 s (6 atoms, 420 k-points, 10 steps) to 68 s (6 atoms, 960 k-points, 8 steps) on 16 vCPUs (AMD EPYC), summing to 4.2 min.", "r²SCAN single point, 2 runs (6 atoms, spin-polarised, light settings): 2.0 min (450 k-points) and 2.3 min (512 k-points) on 4 vCPUs (AMD EPYC).", "r²SCAN single point with band energies (6 atoms, 2,304 k-points, bands at 399 k-points, spin-polarised): 34 s on 16 vCPUs (AMD EPYC).", "Together these used 2.4 vCPU-hours."]}}